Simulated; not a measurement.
{"title": "On CdF₂(111), one Cd atom takes 1 acac in exchange for the surface's halide", "sort": "ligand exchange", "process": "A model of a step in thermal atomic layer etching. Materials and reagents are varied systematically, so this pair needn't be a known or workable etch.", "surface": "CdF₂(111). The reacting atom is one of the top Cd atoms, chosen for its low coordination. It starts with 7 F as neighbours, of which no F is terminal.", "notation": "Each energy is that of its equation's right side less the left, so it's negative where energy is released. What isn't in square brackets is a gas. acac is acetylacetonate.", "series": [{"series": "On fluorides and fluorinated surfaces, a metal atom takes 1 acac in exchange for the surface's halide", "what_changes": "the surface", "here": "CdF₂(111)"}, {"series": "On the (111) face of a fluorite difluoride, a metal atom takes 1 acac in exchange for the surface's halide", "what_changes": "the compound", "here": "CdF₂"}, {"series": "On CdF₂(111), one Cd atom takes 1 of an anionic ligand in exchange for the surface's halide", "what_changes": "the ligand", "here": "acac"}, {"series": "On CdF₂(111), one Cd atom takes one acac after another", "what_changes": "their number", "here": 1}], "method": {"slab": "The slab was cut from the crystal, at r²SCAN+rVV10's lattice, as a stoichiometric and nonpolar one whose ending the learned potential PET-MAD chose. Both its sides were relaxed in r²SCAN+rVV10 before its lowest atoms were held. For this record DFT relaxed all but the 24 held atoms of the slab's 108 (Cd₃₆F₇₂), in a periodic cell of 13.14 by 13.14 Å at 60° (1.50 nm²) that is 27.5 Å high.", "dft": "Plane-wave PAW DFT in our DFT code, with a cutoff of 570 eV (around which the plane waves fade out), the Γ point alone, Gaussian smearing of 0.02 eV and a dipole correction. Each gas is one molecule in a box, at the same cutoff. Structures were converged on r²SCAN+rVV10's own forces, to 0.03 eV/Å unless a doubt says otherwise, by our optimiser, in which a learned potential only chooses the next point. Each energy is then a single point with a search for lower electronic states, magnetic ones included. The values in HSE06-D3(BJ), rev-vdW-DF2, RPBE and ωB97M-V are such single points on r²SCAN+rVV10's structures, and not those methods' own minima or saddles. RPBE has no dispersion term, so can put a state that dispersion binds, as it does a large adsorbed molecule, far too high. VASP 6.6.1 repeated r²SCAN+rVV10's single points, with its own PAW datasets and a cutoff of 600 eV.", "search": "Each changed surface was searched with the potential PET-MAD-S 1.6, learned from r²SCAN without spin, with D3(BJ) added, in 144 to 480 relaxations from random starts, short hot dynamics, ligands placed anew and hops of anions. Only forms in which every ligand is whole and bonded to the reacting atom, and no other metal atom has moved by over 1.6 Å, were counted. Those counts include a deeper search, from new starts and with more moves of anions, for the surface without its Cd atom and 2 F. The vacancy was also searched without the limit on moves, which gained 0.1 eV at most. Molecules' shapes and spins were searched with the learned potential OrbMol-v2. DFT relaxed the lowest one or few of each, and its own lowest is given. A lower form may exist.", "crystal": "The bulk crystal is CdF₂ in the space group Fm-3m, relaxed in r²SCAN+rVV10, with a 7×7×7 mesh of k-points."}, "known_errors": ["This sort missed our check against the temperatures at which chlorosilanes and TiCl₄ begin to etch fluoride powders, which tests only an order. Over 17 cases, the energy of an atom's whole removal from one flat face in r²SCAN+rVV10 put 28 of 38 like pairs (74%) in the measured order, where the mark was 75% and chance gives 50%. Those cases rest on seven slabs, and no other ligand or sort of surface was tested.", "A search with twice the effort and another seed led DFT to a form of one of the changed surfaces over 0.1 eV lower in 11 of 46 repeated cases (by up to 1.33 eV). Those repeats were made without any deeper search. On halides, slabs with 1.5 to 2.1 times the atoms changed 12 cases' energies by 0.076 eV on average (2.1% of their mean size), and by at most 0.22. VASP, on the same structures and where it found the same total moments, changed 26 cases' energies by 0.035 eV on average (1.3% of their mean size), and by at most 0.18. A finer k-mesh changed 24 cases' energies by 0.007 eV on average (0.2% of their mean size), and by at most 0.08.", "With two or more ligands on the atom, one search alone can miss a far lower form. ", "Molecules and crystals passed our check of the changes between like cases, against measured or tabulated enthalpies, which include the vibrations that these energies lack. r²SCAN+rVV10's mean errors, with their shares of the enthalpies' mean size, were 0.17 eV (5%) for 19 sublimations of halides, 0.10 eV (9%) for 13 gaseous dimers and adducts, 0.31 eV (33%) for 9 gas reactions that each exchange two to four F for Cl (half of it from InF₃ alone) and 0.33 eV (35%) for 4 reactions that form gaseous acetylacetonates. In the first two groups its values mostly lie above the enthalpies. On r²SCAN+rVV10's structures the four shares were 4, 8, 50 and 52% in HSE06-D3(BJ); 11, 10, 39 and 46% in rev-vdW-DF2; 43, 42, 41 and 53% in RPBE; 4, 5, 35 and 24% in ωB97M-V.", "Energies are electronic ones, extrapolated to no smearing, with no zero-point, thermal or entropy terms and no spin–orbit coupling. They hold for this slab and coverage, and the slab's size wasn't varied for this case.", "These are differences between minima. No barrier was calculated, nor any decomposition of the ligands, and each gas is the one written molecule, though some would condense or form larger ones."], "values": [{"quantity": "energy to take up the last ligand from its acid", "definition": "[the starting surface] + Hacac → [the surface with 1 acac on its Cd atom and 1 F fewer] + HF", "eV": {"r²SCAN+rVV10": -0.04, "HSE06-D3(BJ)": -0.09, "rev-vdW-DF2": 0.18, "RPBE": 1.2, "ωB97M-V": -0.07, "r²SCAN+rVV10 in VASP": -0.04}, "agreement": "The 4 methods with dispersion disagree on the sign, and span 0.27 eV. RPBE, without dispersion, has the opposite sign to r²SCAN+rVV10."}, {"quantity": "energy for the atom to leave with its ligands", "definition": "[the surface with 1 acac on its Cd atom and 1 F fewer] → [the surface without its Cd atom and 2 F] + CdF(acac)", "eV": {"r²SCAN+rVV10": 4.45, "HSE06-D3(BJ)": 3.92, "rev-vdW-DF2": 3.37, "RPBE": 1.08, "ωB97M-V": 4.35, "r²SCAN+rVV10 in VASP": 4.43}, "agreement": "The 4 methods with dispersion agree on the sign, and span 1.08 eV, or 24% of r²SCAN+rVV10's value. RPBE, without dispersion, has the same sign as r²SCAN+rVV10."}, {"quantity": "energy for the atom to leave as its plain halide", "definition": "[the starting surface] → [the surface without its Cd atom and 2 F] + CdF₂", "eV": {"r²SCAN+rVV10": 4.79, "HSE06-D3(BJ)": 4.23, "rev-vdW-DF2": 3.79, "RPBE": 2.42, "ωB97M-V": 4.73, "r²SCAN+rVV10 in VASP": 4.75}, "agreement": "The 4 methods with dispersion agree on the sign, and span 1.00 eV, or 21% of r²SCAN+rVV10's value. RPBE, without dispersion, has the same sign as r²SCAN+rVV10."}, {"quantity": "energy of the whole removal from this site", "definition": "[the starting surface] + Hacac → [the surface without its Cd atom and 2 F] + CdF(acac) + HF", "eV": {"r²SCAN+rVV10": 4.41, "HSE06-D3(BJ)": 3.83, "rev-vdW-DF2": 3.55, "RPBE": 2.28, "ωB97M-V": 4.28, "r²SCAN+rVV10 in VASP": 4.39}, "agreement": "The 4 methods with dispersion agree on the sign, and span 0.86 eV, or 20% of r²SCAN+rVV10's value. RPBE, without dispersion, has the same sign as r²SCAN+rVV10."}, {"quantity": "energy of the whole removal from the bulk crystal", "definition": "[one Cd atom's share of the bulk crystal] + Hacac → CdF(acac) + HF", "eV": {"r²SCAN+rVV10": 2.94, "HSE06-D3(BJ)": 2.56, "rev-vdW-DF2": 2.3, "RPBE": 1.37, "ωB97M-V": 2.76}, "agreement": "The 4 methods with dispersion agree on the sign, and span 0.64 eV, or 22% of r²SCAN+rVV10's value. RPBE, without dispersion, has the same sign as r²SCAN+rVV10."}, {"quantity": "energy to take up the last ligand from another reagent", "definition": "[the starting surface] + Sn(acac)₂ → [the surface with 1 acac on its Cd atom and 1 F fewer] + SnF(acac)", "eV": {"r²SCAN+rVV10": -0.27, "HSE06-D3(BJ)": -0.32, "rev-vdW-DF2": -0.08, "RPBE": 0.63, "ωB97M-V": -0.22, "r²SCAN+rVV10 in VASP": -0.27}, "agreement": "The 4 methods with dispersion agree on the sign, and span 0.24 eV, or 89% of r²SCAN+rVV10's value. RPBE, without dispersion, has the opposite sign to r²SCAN+rVV10."}, {"quantity": "energy of the whole removal from this site by that reagent", "definition": "[the starting surface] + Sn(acac)₂ → [the surface without its Cd atom and 2 F] + CdF(acac) + SnF(acac)", "eV": {"r²SCAN+rVV10": 4.18, "HSE06-D3(BJ)": 3.6, "rev-vdW-DF2": 3.29, "RPBE": 1.72, "ωB97M-V": 4.13, "r²SCAN+rVV10 in VASP": 4.16}, "agreement": "The 4 methods with dispersion agree on the sign, and span 0.89 eV, or 21% of r²SCAN+rVV10's value. RPBE, without dispersion, has the same sign as r²SCAN+rVV10."}], "states": {"about": "All of these are r²SCAN+rVV10's, unless a key names another method. An atom's number is its place in the cell, and a bonded neighbour is any atom within about 1.3 times the sum of the covalent radii. A slab's gap and edges are those of the whole thin slab at its k-points, surface states and underside included, so they aren't the material's own. Where a molecule has no bound empty level, its LUMO is a state of its box. The dipole is the whole cell's, and is positive where its positive end is on top. Numbers differ from state to state. Positions are those of the reacting atom, its ligands and their bonded neighbours, or of the atoms around a vacancy, with the vacuum along +z.", "each": [{"state": "the starting surface", "formula": "Cd₃₆F₇₂", "bonded_neighbours_Å": {"Cd30": "F82 2.32, F85 2.32, F83 2.33, F94 2.33, F49 2.33, F80 2.33, F92 2.33"}, "bonds_that_tie_it_to_the_surface_Å": {"Cd30": [2.32, 2.32, 2.33, 2.33, 2.33, 2.33, 2.33]}, "bader_charges_e": {"Cd30": 1.53}, "gap_eV": {"r²SCAN+rVV10": 3.99, "HSE06-D3(BJ)": 5.39}, "band_edges_from_the_vacuum_eV": {"r²SCAN+rVV10": {"highest_filled": -8.62, "lowest_empty": -4.63}, "HSE06-D3(BJ)": {"highest_filled": -9.58, "lowest_empty": -4.19}}, "dipole_e_Å": 0.01, "positions_Å": "Cd30 3.29 5.69 13.00; F49 1.09 5.69 12.21; F80 3.29 5.69 10.67; F82 4.38 3.79 12.22; F83 4.38 7.59 12.22; F85 2.19 7.59 13.78; F92 2.18 3.79 13.78; F94 5.47 5.69 13.78"}, {"state": "the surface with 1 acac on its Cd atom and 1 F fewer", "formula": "Cd₃₆C₅H₇O₂F₇₁", "other_starts_relaxed_by_dft_lie_higher_by_eV": [0.14, 0.14, 0.14], "bonded_neighbours_Å": {"Cd30": "O114 2.18, F82 2.26, F91 2.32, F93 2.32, F80 2.33, F49 2.35, F84 2.37"}, "bonds_that_tie_it_to_the_surface_Å": {"Cd30": [2.26, 2.32, 2.32, 2.33, 2.35, 2.37]}, "ligands'_bonds_to_metal_atoms_Å": ["acac: O108–Cd33 2.18, C111–Cd23 2.40, O114–Cd30 2.18"], "rise_from_its_starting_place_Å": 0.05, "bader_charges_e": {"Cd30": 1.52, "O108": -1.23, "O114": -1.23, "sum over the ligands": -0.57}, "gap_eV": {"r²SCAN+rVV10": 1.78, "HSE06-D3(BJ)": 3.07}, "band_edges_from_the_vacuum_eV": {"r²SCAN+rVV10": {"highest_filled": -6.01, "lowest_empty": -4.24}, "HSE06-D3(BJ)": {"highest_filled": -6.87, "lowest_empty": -3.8}}, "dipole_e_Å": 0.31, "positions_Å": "Cd23 -0.13 3.79 13.13; Cd30 3.39 5.84 13.05; Cd33 3.39 1.74 13.05; F49 1.15 5.60 12.36; F80 3.30 5.72 10.72; F82 4.43 7.66 12.21; F84 2.17 7.77 13.71; F91 4.23 3.79 12.37; F93 5.59 5.73 13.75; O108 2.65 2.42 14.99; C109 1.48 2.55 15.41; C110 0.82 1.39 16.11; C111 0.76 3.79 15.36; C112 1.48 5.04 15.40; C113 0.82 6.20 16.10; O114 2.65 5.17 14.98; H115 -0.26 1.40 15.97; H116 1.02 1.49 17.18; H117 1.26 0.45 15.77; H118 -0.19 3.79 15.89; H119 -0.26 6.19 15.96; H120 1.26 7.13 15.76; H121 1.02 6.10 17.17"}, {"state": "Hacac", "formula": "C₅H₈O₂", "bonded_neighbours_Å": {"H1": "O8 1.03"}, "bader_charges_e": {"H1": 0.65, "O8": -1.2}}, {"state": "HF", "formula": "HF", "bonded_neighbours_Å": {"H1": "F2 0.92"}, "bader_charges_e": {"H1": 0.72, "F2": -0.72}}, {"state": "the surface without its Cd atom and 2 F", "formula": "Cd₃₅F₇₀", "other_starts_relaxed_by_dft_lie_higher_by_eV": [0.18, 0.27], "bonded_neighbours_Å": {"F79": "Cd29 2.22, Cd6 2.25, Cd28 2.25", "F82": "Cd30 2.22, Cd7 2.22, Cd29 2.38", "F48": "Cd24 2.19, Cd23 2.25, Cd6 2.33", "F81": "Cd34 2.19, Cd32 2.25, Cd28 2.33", "F90": "Cd32 2.18, Cd23 2.18", "Cd23": "F90 2.18, F48 2.25, F88 2.33, F73 2.34, F49 2.37, F78 2.39", "Cd32": "F90 2.18, F81 2.25, F93 2.33, F83 2.34, F80 2.37, F78 2.39", "Cd7": "F82 2.22, F44 2.24, F71 2.24, F86 2.27, F45 2.28, F91 2.31"}, "gap_eV": {"r²SCAN+rVV10": 3.49, "HSE06-D3(BJ)": 4.94}, "dipole_e_Å": 0.08, "positions_Å": "Cd7 3.45 9.62 12.95; Cd23 0.04 3.79 13.03; Cd32 3.27 1.93 13.03; F48 0.89 5.75 12.31; F79 3.29 5.69 10.60; F81 4.53 3.65 12.31; F82 4.47 7.74 12.34; F90 1.91 3.31 14.03"}, {"state": "CdF(acac)", "formula": "CdC₅H₇O₂F", "bonded_neighbours_Å": {"Cd1": "F2 1.96, O9 2.13, O3 2.13"}, "bader_charges_e": {"Cd1": 1.35, "F2": -0.71, "O3": -1.21, "O9": -1.21}, "homo_lumo_gap_eV": {"r²SCAN+rVV10": 3.89, "HSE06-D3(BJ)": 4.71}, "positions_Å": "Cd1 7.49 8.48 11.22; F2 6.61 8.77 12.95; O3 6.85 8.33 9.19; C4 7.62 8.13 8.19; C5 6.91 8.06 6.87; C6 9.01 7.97 8.22; C7 9.85 8.01 9.34; C8 11.33 7.83 9.15; O9 9.50 8.19 10.56; H10 7.58 7.88 6.04; H11 6.36 8.99 6.71; H12 6.16 7.26 6.91; H13 9.49 7.81 7.27; H14 11.85 8.72 9.50; H15 11.60 7.64 8.11; H16 11.67 7.00 9.77"}, {"state": "CdF₂", "formula": "CdF₂", "bonded_neighbours_Å": {"Cd1": "F3 1.92, F2 1.92"}, "bader_charges_e": {"Cd1": 1.34, "F3": -0.67}}, {"state": "Sn(acac)₂", "formula": "SnC₁₀H₁₄O₄", "bonded_neighbours_Å": {"Sn1": "O8 2.15, O22 2.15, O2 2.26, O16 2.26"}, "bader_charges_e": {"Sn1": 1.45, "O22": -1.25}}, {"state": "SnF(acac)", "formula": "SnC₅H₇O₂F", "bonded_neighbours_Å": {"Sn1": "F2 1.96, O9 2.13, O3 2.13"}, "bader_charges_e": {"Sn1": 1.44, "F2": -0.76, "O9": -1.25}}]}, "run_times": ["r²SCAN+rVV10 relaxation in our DFT code, with the learned potential PET-MAD choosing the steps, 11 runs (105 to 121 atoms): 30 to 468 s each on 16 vCPUs (AMD EPYC, Intel Xeon).", "r²SCAN+rVV10 single point in our DFT code, with a search for lower electronic states, 11 runs (105 to 121 atoms): 50 to 317 s each on 16 vCPUs (AMD EPYC, Intel Xeon).", "search for low forms with the learned potential PET-MAD and D3(BJ), 5 runs (105 to 121 atoms): 1,954 to 3,679 s each on 16 vCPUs (AMD EPYC, Intel Xeon).", "search for low forms with the learned potential PET-MAD and D3(BJ) (108 atoms): 2,340 s on 32 vCPUs (AMD EPYC).", "rev-vdW-DF2 single point in our DFT code, with a search for lower electronic states, 4 runs (105 to 121 atoms): 38 to 152 s each on 16 vCPUs (AMD EPYC, Intel Xeon).", "RPBE single point in our DFT code, with a search for lower electronic states, 4 runs (105 to 121 atoms): 29 to 84 s each on 16 vCPUs (AMD EPYC, Intel Xeon).", "HSE06-D3(BJ) single point in our DFT code, with a search for lower electronic states, 3 runs (105 to 108 atoms): 15 to 16 s each on one H200.", "ωB97M-V single point in our DFT code, with a search for lower electronic states, 3 runs (105 to 108 atoms): 32 to 40 s each on one H200.", "HSE06-D3(BJ) single point in our DFT code, with a search for lower electronic states (121 atoms): 22 s on one H100.", "ωB97M-V single point in our DFT code, with a search for lower electronic states (121 atoms): 50 s on one H100.", "search for a molecule's low forms with the learned potential OrbMol-v2, 6 runs (2 to 29 atoms): 15 to 932 s each on 8 vCPUs (AMD EPYC).", "r²SCAN+rVV10 relaxation of a molecule in our DFT code, with the learned potential OrbMol-v2 choosing the steps, 6 runs (2 to 29 atoms): 12 to 823 s each on 16 vCPUs (AMD EPYC, Intel Xeon).", "r²SCAN+rVV10 single point of a molecule in our DFT code, with a search for lower electronic states, 4 runs (2 to 16 atoms): 32 to 53 s each on 8 vCPUs (AMD EPYC).", "rev-vdW-DF2 single point of a molecule in our DFT code, with a search for lower electronic states, 4 runs (2 to 16 atoms): 18 to 34 s each on 8 vCPUs (AMD EPYC).", "RPBE single point of a molecule in our DFT code, with a search for lower electronic states, 4 runs (2 to 16 atoms): 9 to 20 s each on 8 vCPUs (AMD EPYC).", "HSE06-D3(BJ) single point of a molecule in our DFT code, with a search for lower electronic states, 3 runs (15 to 29 atoms): 13 to 19 s each on one H200.", "ωB97M-V single point of a molecule in our DFT code, with a search for lower electronic states, 3 runs (15 to 29 atoms): 21 to 29 s each on one H200.", "HSE06-D3(BJ) single point of a molecule in our DFT code, with a search for lower electronic states, 2 runs (2 to 3 atoms): 19 to 26 s each on 8 vCPUs (AMD EPYC).", "ωB97M-V single point of a molecule in our DFT code, with a search for lower electronic states, 2 runs (2 to 3 atoms): 61 to 66 s each on 8 vCPUs (AMD EPYC).", "r²SCAN+rVV10 single point of a molecule in our DFT code, with a search for lower electronic states, 2 runs (16 to 29 atoms): 47 to 94 s each on 16 vCPUs (AMD EPYC, Intel Xeon).", "rev-vdW-DF2 single point of a molecule in our DFT code, with a search for lower electronic states, 2 runs (16 to 29 atoms): 32 to 43 s each on 16 vCPUs (AMD EPYC, AMD EPYC 9755).", "RPBE single point of a molecule in our DFT code, with a search for lower electronic states, 2 runs (16 to 29 atoms): 17 to 27 s each on 16 vCPUs (AMD EPYC, AMD EPYC 9755).", "HSE06-D3(BJ) single point of a molecule in our DFT code, with a search for lower electronic states (16 atoms): 89 s on 16 vCPUs (AMD EPYC 9755).", "ωB97M-V single point of a molecule in our DFT code, with a search for lower electronic states (16 atoms): 213 s on 16 vCPUs (AMD EPYC 9755).", "r²SCAN+rVV10 single point of the bulk crystal in our DFT code, with a search for lower electronic states (3 atoms): 3 s on 16 vCPUs (AMD EPYC).", "rev-vdW-DF2 single point of the bulk crystal in our DFT code, with a search for lower electronic states (3 atoms): 5 s on 16 vCPUs (AMD EPYC).", "RPBE single point of the bulk crystal in our DFT code, with a search for lower electronic states (3 atoms): 4 s on 16 vCPUs (AMD EPYC).", "HSE06-D3(BJ) single point of the bulk crystal in our DFT code, with a search for lower electronic states (3 atoms): 40 s on 16 vCPUs (AMD EPYC).", "ωB97M-V single point of the bulk crystal in our DFT code, with a search for lower electronic states (3 atoms): 17 s on one H200."]}